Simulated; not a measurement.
{"material": "ZrO2 with La on 6.25% of the cation sites, Si on 3.12% of the cation sites and compensating vacancies on 1.56% of the O sites, stress-free", "series": ["Fluorite oxides with 2 La on cation sites, 1 Si on cation sites and 1 anion vacancy, in a cell of 32 formula units, stress-free: the host changes", "ZrO2 with 2 X on cation sites, 1 Si on cation sites and 1 anion vacancy, in a cell of 32 formula units, stress-free: the element X changes", "ZrO2 with 2 La on cation sites, 1 X on cation sites and 1 anion vacancy, in a cell of 32 formula units, stress-free: the element X changes", "ZrO2 with 2n La on cation sites, n Si on cation sites and n anion vacancies, in a cell of 32 formula units, stress-free: the number n changes"], "method": "Plane-wave PAW DFT in our DFT code, with static nuclei, in a neutral periodic cell of 32 formula units, Zr29La2SiO63. Structures were searched with the learned potential PET-MAD, which also proposed the steps, and relaxed on r²SCAN+rVV10's forces at the k-point (¼, ¼, ¼). Values in r²SCAN, PBEsol and LDA are each relaxed again in that functional, on its own lattice, and HSE06's are single points on the r²SCAN+rVV10 structures. Energies, gaps and charges are taken on four k-points that include Γ, after a search for lower electronic states, which also tries spin in the main method, and in the others if the gap is narrow. A gap is between the last filled and the first empty level there, a defect's included. The smooth cutoff is centred at 570 eV, or 510 eV in HSE06. The cell's edges are free and its angles held. The polar phase's long axis is a, its polar and spacer layers alternate along b, and its polar axis is c. Space groups are those of the pure oxides. The starting state was tested for a plateau by relaxing its atoms further, towards 0.001 eV/Å, and then its cell if they moved, and any fall of over 0.5 meV per formula unit was kept. The reversed states and any minimum on a route weren't tested so. The cations are in one fixed quasi-random arrangement. Coordinations are Hoppe's effective ones, with their weighted bond lengths. The dopants' and vacancies' sites aren't searched again in the reversed state, so it can differ in energy. Uniform reversal is a climbing elastic band on which the rows of anions along c are held in step, as is the ions' net shift along a and b. The atoms are otherwise free. A barrier is its top over the starting state. That top wasn't tested for a second unstable direction, so a lower way may lie beside it. The polarisation is half the charge that a reversal moves along c, by Berry phases. Those phases, and the images' and the reversed state's energies, are at (¼, ¼, ¼). The steepest slope is the field along c at which the band's own path would run downhill throughout. Nothing is relaxed in a field, so it only estimates the intrinsic coercive field. Real films switch by nuclei and moving walls, at lower fields. The free path holds no atoms, and its barrier depends on the cell's size. It was searched with PET-MAD, on which its way between the saddles rests. The other methods have only the saddle that is highest in the main one.", "known_errors": ["The checks against measurements give mean differences, for r²SCAN+rVV10 unless another method is named. Our marks were set beforehand. A value's is in brackets, and changes between compositions or stresses have to be within 50% of their size, with 80% going the right way.", "The polarisation by the tetragonal route, against spontaneous ones inferred from Y-doped HfO2 films: 12% off on 3 values (mark 20%). This met our marks.", "That polarisation, against √3 times the remanent one of (111) HfO2 films with Ce, Y or Zr: 2.1 times as large on 5 values (mark 20%); the changes are 46% off; 2 of 2 go the right way. This missed our marks. A remanent value counts only the part of a film that is polar and switches.", "The steepest slope of a uniform reversal's energy against its polarisation, on the route where it's least, against the coercive fields along c of (111) HfO2 films with Ce, Y or Zr: 7.7 times as large on 5 values (mark 50%). This missed our marks. Films switch by nuclei and moving walls.", "Barriers have no measured values. Other dopants weren't checked, nor the effects of vacancies or strain.", "VASP's r²SCAN+rVV10 differs by 4% on 22 barriers (of 74 meV per formula unit on average).", "In undoped crystals, on 24 barriers (of 106 meV per formula unit on average), the differences from the RPA are 5% for r²SCAN+rVV10, 7% for r²SCAN, 5% for PBEsol, 9% for LDA and 12% for HSE06.", "The free path is searched twice, the second time harder, and the lower sound one is kept. ", "Our DFT code warns that the Berry phases' mesh is coarse, but 2×2×4 k-points changed 15 polarisations by 0.3% at most.", "Another quasi-random arrangement of the dopants changed 48 uniform barriers by 11% on average, and 37 meV per formula unit at most."], "doubts": ["Some of these results are doubtful; see the notes after them."], "starting_state": {"r²SCAN+rVV10": {"a_b_c_A": [5.284, 5.104, 5.13], "volume_per_cation_site_A3": 34.59, "by_element": {"La": {"coordination": 7.0, "bond_A": 2.396, "bader_charge_e": 2.15}, "Zr": {"coordination": 6.4, "bond_A": 2.139, "bader_charge_e": 2.69}, "Si": {"coordination": 4.0, "bond_A": 1.678, "bader_charge_e": 3.3}, "O": {"coordination": 3.1, "bond_A": 2.113, "bader_charge_e": -1.36}}, "mean_anion_shifts_from_fluorite_A": {"tetragonal_along_a": 0.323, "polar_along_c": 0.222, "antipolar_along_c": 0.211}}, "gap_eV": {"r²SCAN+rVV10": 4.12, "HSE06": 5.24}}, "uniform_reversal": {"by the tetragonal structure": {"motion": "The threefold oxygens go back through their fluorite sites, and the same layers end polar.", "barrier_meV_per_formula_unit": {"r²SCAN+rVV10": 33.2, "r²SCAN": 33.7, "PBEsol": 29.7, "LDA": 25.4, "HSE06": 34.2}, "polarisation_uC_per_cm2": {"r²SCAN+rVV10": 39.9, "r²SCAN": 38.1, "PBEsol": 41.0, "LDA": 41.2}, "steepest_slope_as_a_field_there_and_back_MV_per_cm": {"r²SCAN+rVV10": [9.5, 7.2], "r²SCAN": [8.0, 5.5], "PBEsol": [9.1, 7.2], "LDA": [12.6, 10.1]}, "reversed_state's_energy_meV_per_formula_unit": {"r²SCAN+rVV10": 29.4, "r²SCAN": 30.4, "PBEsol": 24.5, "LDA": 23.5}, "r²SCAN+rVV10": {"band": "It began as a straight one by the undistorted tetragonal structure, since a band by way of the relaxed tetragonal minimum was higher.", "note": "A structure on the way lies below both polar states, so they're only metastable against it.", "anions'_mean_travel_against_the_cations_A": 0.44, "effective_charge_of_an_anion_over_that_travel_e": -1.99, "images": {"charge_switched_uC_per_cm2": [0.0, 5.1, 10.8, 17.4, 24.5, 31.1, 40.7, 48.1, 55.5, 62.8, 69.2, 74.7, 79.8], "energy_meV_per_formula_unit": [0.0, 2.2, 4.8, 2.6, -5.1, -14.4, -11.3, 0.4, 15.5, 28.4, 33.1, 31.2, 29.4], "largest_force_left_eV_per_A": 0.03}}, "top": {"r²SCAN+rVV10": {"a_b_c_A": [5.271, 5.116, 5.115], "volume_per_cation_site_A3": 34.49, "by_element": {"La": {"coordination": 7.3, "bond_A": 2.408, "bader_charge_e": 2.15}, "Zr": {"coordination": 6.3, "bond_A": 2.136, "bader_charge_e": 2.69}, "Si": {"coordination": 4.6, "bond_A": 1.756, "bader_charge_e": 3.29}, "O": {"coordination": 3.1, "bond_A": 2.117, "bader_charge_e": -1.36}}, "mean_anion_shifts_from_fluorite_A": {"tetragonal_along_a": 0.308, "polar_along_c": -0.153, "antipolar_along_c": -0.135}}, "gap_eV": {"r²SCAN+rVV10": 4.04, "HSE06": 5.17}}}, "with the layers changing roles": {"motion": "The spacer layers turn polar as the polar ones turn into spacers. Halfway is the Pbcn structure, or the tetragonal one where the antipolar shift vanishes.", "no_band_to_a_reversed_state": "In r²SCAN+rVV10 the reversed state relaxed to a structure nearer to the tetragonal phase. It ended 0.21 Å rms from the pure tetragonal phase, with 0 atoms over 0.7 Å from its sites, and 13% of the way to the polar phase."}, "across the cation planes": {"motion": "The threefold oxygens go on through a plane of cations, by the Pbcm structure. That moves charge the opposite way to the other two routes.", "barrier_meV_per_formula_unit": {"r²SCAN+rVV10": 120.6, "r²SCAN": 131.4, "PBEsol": 120.4, "LDA": 118.7, "HSE06": 150.0}, "polarisation_uC_per_cm2": {"r²SCAN+rVV10": 73.6, "r²SCAN": 75.1, "PBEsol": 73.6, "LDA": 74.3}, "steepest_slope_as_a_field_there_and_back_MV_per_cm": {"r²SCAN+rVV10": [17.8, 19.9], "r²SCAN": [18.5, 21.4], "PBEsol": [17.3, 14.3], "LDA": [16.9, 13.3]}, "reversed_state's_energy_meV_per_formula_unit": {"r²SCAN+rVV10": 25.2, "r²SCAN": 22.5, "PBEsol": 23.4, "LDA": 29.1}, "r²SCAN+rVV10": {"anions'_mean_travel_against_the_cations_A": 0.803, "effective_charge_of_an_anion_over_that_travel_e": -2.01, "images": {"charge_switched_uC_per_cm2": [0.0, 6.6, 14.6, 25.7, 37.1, 51.2, 66.1, 78.9, 99.4, 115.0, 128.2, 139.4, 147.3], "energy_meV_per_formula_unit": [0.0, 6.8, 29.4, 60.9, 82.1, 103.1, 116.7, 120.5, 108.8, 78.9, 73.3, 33.0, 25.2], "largest_force_left_eV_per_A": 0.03}}, "top": {"r²SCAN+rVV10": {"a_b_c_A": [5.304, 5.015, 5.09], "volume_per_cation_site_A3": 33.85, "by_element": {"La": {"coordination": 6.9, "bond_A": 2.41, "bader_charge_e": 2.13}, "Zr": {"coordination": 6.2, "bond_A": 2.135, "bader_charge_e": 2.67}, "Si": {"coordination": 4.0, "bond_A": 1.654, "bader_charge_e": 3.3}, "O": {"coordination": 3.0, "bond_A": 2.101, "bader_charge_e": -1.35}}, "mean_anion_shifts_from_fluorite_A": {"tetragonal_along_a": 0.375, "polar_along_c": 0.648, "antipolar_along_c": 0.625}}, "gap_eV": {"r²SCAN+rVV10": 3.91, "HSE06": 5.04}}}}, "easiest_uniform_route": {"r²SCAN+rVV10": "by the tetragonal structure", "r²SCAN": "by the tetragonal structure", "PBEsol": "by the tetragonal structure", "LDA": "by the tetragonal structure", "HSE06": "by the tetragonal structure"}, "lowest_free_path_found": {"search": "PET-MAD relaxed 8 paths, towards 2 reversed states. The one that was kept, by its r²SCAN+rVV10 top, began as the route by the tetragonal structure, taken as a moving front. It has 1 high summit in PET-MAD, of which r²SCAN+rVV10 refined 1.", "barrier_meV_per_formula_unit": {"r²SCAN+rVV10": 29.8, "r²SCAN": 30.7, "PBEsol": 25.6, "LDA": 23.8, "HSE06": 30.5}, "note": "Its rows of oxygen are in step at its top, as at a saddle of uniform reversal, though a single atom can lead the motion there. That top is lower than the bands above found.", "PET-MAD": {"deepest_well_on_the_way_under_both_polar_states_meV_per_formula_unit": 20}, "r²SCAN+rVV10": {"barrier_eV_per_cell": 0.95, "rows_of_oxygen_at_the_top": {"under a fifth of the way": 0, "on their way": 0, "over four fifths of the way": 8}}, "top": {"r²SCAN+rVV10": {"a_b_c_A": [5.279, 5.112, 5.116], "volume_per_cation_site_A3": 34.52, "by_element": {"La": {"coordination": 7.2, "bond_A": 2.407, "bader_charge_e": 2.15}, "Zr": {"coordination": 6.4, "bond_A": 2.138, "bader_charge_e": 2.68}, "Si": {"coordination": 4.7, "bond_A": 1.76, "bader_charge_e": 3.29}, "O": {"coordination": 3.1, "bond_A": 2.118, "bader_charge_e": -1.36}}, "mean_anion_shifts_from_fluorite_A": {"tetragonal_along_a": 0.328, "polar_along_c": -0.2, "antipolar_along_c": -0.19}}, "gap_eV": {"r²SCAN+rVV10": 4.04, "HSE06": 5.18}}}, "changes": {"from": "ZrO2, stress-free", "the barrier to uniform reversal by the tetragonal structure, in meV per formula unit": {"r²SCAN+rVV10": -9.0, "r²SCAN": -7.1, "PBEsol": -11.8, "LDA": -13.6, "HSE06": -6.9, "methods_agree_on_the_sign": "yes"}, "the barrier to uniform reversal across the cation planes, in meV per formula unit": {"r²SCAN+rVV10": -8.5, "r²SCAN": -11.0, "PBEsol": -14.4, "LDA": -12.0, "HSE06": -13.8, "methods_agree_on_the_sign": "yes"}, "the barrier on the lowest free path found, in meV per formula unit": {"r²SCAN+rVV10": -12.4, "r²SCAN": -10.1, "PBEsol": -16.0, "LDA": -14.5, "HSE06": -10.4, "methods_agree_on_the_sign": "yes"}, "the polarisation that reverses by the tetragonal structure, in μC/cm²": {"r²SCAN+rVV10": -13.8, "r²SCAN": -13.6, "PBEsol": -13.5, "LDA": -15.2, "methods_agree_on_the_sign": "yes"}, "the polarisation that reverses across the cation planes, in μC/cm²": {"r²SCAN+rVV10": 7.1, "r²SCAN": 7.3, "PBEsol": 7.4, "LDA": 8.2, "methods_agree_on_the_sign": "yes"}}, "r²SCAN+rVV10_structure_at_the_top_by_the_tetragonal_structure": {"cell_A": [[10.542, 0.0, 0.0], [0.0, 10.233, 0.0], [0.0, 0.0, 10.231]], "fractional_positions": {"La": "0.0126 0.0018 0.0213; 0.4886 0.4977 0.5156", "Zr": "0.9945 0.0058 0.5256; 0.9965 0.2481 0.2833; 0.0102 0.2488 0.7708; 0.9922 0.5127 0.0138; 0.9845 0.5102 0.5305; 0.0039 0.7437 0.2811; 0.0149 0.7459 0.7730; 0.2595 0.0112 0.2760; 0.2650 0.0044 0.7687; 0.2662 0.2527 0.0111; 0.2410 0.2492 0.5181; 0.2574 0.5084 0.7806; 0.2473 0.7372 0.0355; 0.2352 0.7395 0.5179; 0.4918 0.0047 0.0232; 0.4881 0.0025 0.5243; 0.5152 0.2441 0.2747; 0.5178 0.2382 0.7804; 0.4946 0.5082 0.0277; 0.5160 0.7525 0.2676; 0.5101 0.7420 0.7728; 0.7644 0.0075 0.2772; 0.7651 0.0050 0.7759; 0.7473 0.2412 0.0307; 0.7383 0.2444 0.5321; 0.7616 0.5062 0.2736; 0.7559 0.5029 0.7757; 0.7436 0.7471 0.0223; 0.7368 0.7497 0.5254", "Si": "0.2621 0.4800 0.2698", "O": "0.1496 0.1647 0.1516; 0.1057 0.1260 0.3960; 0.1455 0.1123 0.6384; 0.1336 0.1406 0.8830; 0.1605 0.3782 0.3475; 0.0798 0.3529 0.6138; 0.1534 0.3873 0.9128; 0.1549 0.5701 0.1681; 0.0852 0.6406 0.4225; 0.1371 0.6073 0.6562; 0.1129 0.6317 0.9083; 0.0948 0.8206 0.1262; 0.1675 0.8693 0.3716; 0.0819 0.8520 0.6174; 0.1720 0.8655 0.8740; 0.4008 0.1445 0.1428; 0.3571 0.1271 0.3995; 0.3974 0.1395 0.6457; 0.3709 0.1284 0.8959; 0.3283 0.4116 0.1299; 0.3907 0.3709 0.3546; 0.3206 0.3853 0.6356; 0.4106 0.3771 0.8867; 0.4058 0.6552 0.1334; 0.3198 0.6045 0.3696; 0.3762 0.6495 0.6494; 0.3614 0.6273 0.8980; 0.3248 0.9106 0.1125; 0.4143 0.8868 0.3663; 0.3258 0.9021 0.6092; 0.4236 0.8926 0.8657; 0.6447 0.1124 0.1484; 0.6085 0.1187 0.4009; 0.6430 0.1061 0.6489; 0.6184 0.1112 0.9014; 0.5957 0.3609 0.1277; 0.6623 0.3627 0.3779; 0.5957 0.3473 0.6393; 0.6705 0.3574 0.8819; 0.6504 0.6113 0.1389; 0.6116 0.6265 0.3825; 0.6467 0.6204 0.6518; 0.6066 0.6108 0.8951; 0.5837 0.8556 0.1124; 0.6674 0.8649 0.3690; 0.5742 0.8494 0.6128; 0.6724 0.8512 0.8628; 0.8875 0.1395 0.1584; 0.8598 0.1411 0.4027; 0.8955 0.1387 0.6492; 0.8631 0.1447 0.8946; 0.8694 0.3829 0.1261; 0.9119 0.3984 0.3767; 0.8316 0.3972 0.6221; 0.9199 0.4008 0.8631; 0.8968 0.6319 0.1472; 0.8486 0.6378 0.3955; 0.8898 0.6441 0.6480; 0.8626 0.6323 0.9001; 0.8306 0.8865 0.1256; 0.9232 0.9031 0.3642; 0.8265 0.9066 0.6047; 0.9145 0.8913 0.8504"}}, "notes_on_the_results": {"doubts": ["The free path reaches the same state as the route by the tetragonal structure over a lower top whose rows are also in step, so that band's barrier may be only an upper bound. The rest of the free path needn't be uniform, though."]}, "run_times": ["tighter r²SCAN+rVV10 relaxations of the phases in our DFT code, 12 runs (95 atoms): 54 to 201 s each on 8 vCPUs (AMD EPYC, Intel Xeon).", "one route's r²SCAN+rVV10 relaxations and elastic bands in our DFT code, with starts and steps from PET-MAD, 4 runs (95 atoms): 635 to 1,255 s each on 8 vCPUs (AMD EPYC, Intel Xeon).", "a search for paths with PET-MAD, and its r²SCAN+rVV10 saddles in our DFT code, 2 runs (95 atoms): 708 to 1,437 s each on 16 vCPUs (AMD EPYC, Intel Xeon).", "r²SCAN+rVV10 single points in our DFT code, with a search for lower electronic states and Bader charges (95 atoms): 3,920 s on 8 vCPUs (Intel Xeon).", "the phases, bands and saddle relaxed again in r²SCAN, in our DFT code, with steps from PET-MAD (95 atoms): 1,329 s on 8 vCPUs (AMD EPYC).", "tighter r²SCAN relaxations of the phases in our DFT code (95 atoms): 407 s on 8 vCPUs (Intel Xeon).", "r²SCAN single points in our DFT code, with a search for lower electronic states (95 atoms): 571 s on 8 vCPUs (AMD EPYC 9755).", "the phases, bands and saddle relaxed again in PBEsol, in our DFT code, with steps from PET-MAD (95 atoms): 2,217 s on 8 vCPUs (Intel Xeon).", "tighter PBEsol relaxations of the phases in our DFT code (95 atoms): 302 s on 8 vCPUs (Intel Xeon).", "PBEsol single points in our DFT code, with a search for lower electronic states (95 atoms): 108 s on 8 vCPUs (AMD EPYC).", "the phases, bands and saddle relaxed again in LDA, in our DFT code, with steps from PET-MAD (95 atoms): 1,069 s on 8 vCPUs (AMD EPYC).", "tighter LDA relaxations of the phases in our DFT code (95 atoms): 272 s on 8 vCPUs (Intel Xeon).", "LDA single points in our DFT code, with a search for lower electronic states (95 atoms): 255 s on 8 vCPUs (AMD EPYC).", "HSE06 single points in our DFT code, with a search for lower electronic states (95 atoms): 5,728 s on 16 vCPUs (Intel Xeon).", "r²SCAN+rVV10 single points in our DFT code, with a search for lower electronic states and Berry phases (95 atoms): 1,499 s on 8 vCPUs (Intel Xeon).", "r²SCAN single points in our DFT code, with a search for lower electronic states and Berry phases (95 atoms): 3,066 s on 8 vCPUs (Intel Xeon).", "PBEsol single points in our DFT code, with a search for lower electronic states and Berry phases (95 atoms): 255 s on 8 vCPUs (AMD EPYC).", "LDA single points in our DFT code, with a search for lower electronic states and Berry phases (95 atoms): 451 s on 8 vCPUs (Intel Xeon).", "r²SCAN+rVV10 single points in our DFT code, with a search for lower electronic states, 2 runs (95 atoms): 219 to 276 s each on 8 vCPUs (Intel Xeon).", "HSE06 single points in our DFT code, with a search for lower electronic states (95 atoms): 13 s on one H100."]}